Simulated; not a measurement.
{"formula": "Ag2SbTe5", "space_group": "P-1", "property": "Mössbauer parameters", "of": {"nucleus": "121Sb"}, "method": {"name": "r²SCAN+rVV10", "program": "dft", "known_error": "In our tests its isomer shifts missed 16 measured ones by 0.5 mm/s on average, and its quadrupole couplings missed 83 measured ones of various elements, three of them Sb's, by 10% in the median."}, "notes": ["The parameters are for atoms at rest. Velocities are for the γ ray of 37.13 keV. The coupling is eQVzz, for the ground level's tabulated quadrupole moment Q of −543 mb (Stone, IAEA, INDC(NDS)-0833, 2021).", "The isomer shift is against InSb, from the density at the nucleus by a straight line that is fitted to the measured shifts of 16 sites. In our tests that line put InSb itself at +0.47 mm/s, and not at zero. How well it ranks similar crystals hasn't been tested.", "Spin–orbit coupling is left out, which can move the gradients at and beside Sb and Te. In our tests it moved some heavy elements' by next to nothing, and Bi's in Bi₂Se₃ by over half."], "caution": "Some of these results are doubtful; see the notes after them.", "values": {"sites": {"Sb": {"isomer_shift_mm_per_s": -4.02, "quadrupole_coupling_mm_per_s": -2.96, "Vzz_1e21_V_per_m2": 6.75, "asymmetry": 0.04, "Vzz_axis": "along a (towards a neighbouring Te)"}}}, "structure": {"cell": {"a": 6.188, "b": 6.817, "c": 6.84, "alpha": 78.5, "beta": 63.1, "gamma": 63.86}, "sites": [["Ag", "1a", 0, 0, 0], ["Ag", "1d", 0.5, 0, 0], ["Sb", "1g", 0, 0.5, 0.5], ["Te", "1h", 0.5, 0.5, 0.5], ["Te", "2i", 0.2222, 0.0084, 0.5473], ["Te", "2i", 0.2697, 0.4522, 0.0076]], "relaxed_in": "r²SCAN+rVV10", "starting_structure": "a calculated one from the Alexandria database"}, "ground_state": {"method": "r²SCAN+rVV10", "program": "dft", "energy_above_hull_meV_per_atom": 93, "magnetic_order": "none"}, "notes_on_the_results": {"notes": ["At Sb, a coarser mesh of k-points changes the quadrupole coupling by 0.46 mm/s.", "By Löwdin's projections, Sb's valence shell holds 1.85 s and 3.02 p electrons, of which the p orbital along the axis of Vzz holds 0.98 electrons, and the two across it 1.02 each on average. These counts move charge from anions to cations, so they compare only between sites with like neighbours, and to about 0.03 electron. In our tests an imbalance of under 0.2 electron followed the gradient poorly. In a few test crystals an s electron was worth about −19 mm/s of shift, and a p electron +1."]}, "run_times": {"this_property": ["r²SCAN+rVV10 single point with electric field gradients, 2 runs (8 atoms): 28 s (990 k-points) and 69 s (1,872 k-points) on 16 vCPUs (AMD EPYC).", "r²SCAN+rVV10 single point (8 atoms, 448 k-points): 28 s on 16 vCPUs (AMD EPYC).", "Together these used 33 vCPU-minutes."]}}